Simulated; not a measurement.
{"formula": "Na2Si2S5", "space_group": "Cmcm", "property": "large polarons", "method": {"name": "r²SCAN, by Fröhlich's model and Feynman's solution of it, from the band masses, the Born charges and the vibrations at Γ", "program": "dft", "known_error": "In our tests on six simple semiconductors and halides, the electrons' coupling lay within 20% of the value that follows from measurements in five (listed by Devreese, arXiv:cond-mat/0004497) and was half of it in CuCl (whose measured phonon we took from memory), and holes, edges of d or f bands and compounds of Pb, Bi or Po weren't tested."}, "notes": ["Masses are in electron masses, at the polar phonons' energy from each band edge, and α is the Fröhlich coupling. The model leaves out short-range forces, which can trap a carrier whatever its α.", "Here k is in the reciprocal vectors of the cell that is given.", "The remaining notes are on the crystal's structure and ground state.", "The gap in r²SCAN is typically 20 to 30% too narrow, by our tests."], "structure": {"cell": {"a": 12.756, "b": 12.696, "c": 10.43}, "sites": [["Na", "8e", 0.1515, 0, 0], ["Na", "8g", 0.1616, 0.2554, 0.25], ["Si", "8f", 0, 0.2534, 0.5842], ["Si", "8g", 0.1352, 0.5519, 0.25], ["S", "4c", 0, 0.4526, 0.25], ["S", "4c", 0, 0.8453, 0.25], ["S", "8f", 0, 0.1593, 0.0768], ["S", "8g", 0.2331, 0.9599, 0.25], ["S", "16h", 0.1396, 0.3494, 0.5819]], "relaxed_in": "r²SCAN", "starting_structure": "a measured one from the Crystallography Open Database"}, "values": {"electron_frohlich_coupling": 4.34, "electron_polaron_binding_meV": 106, "electron_polaron_mass_m_e": 3.5, "hole_frohlich_coupling": null, "hole_polaron_binding_meV": null, "hole_polaron_mass_m_e": null, "mean_longitudinal_polar_phonon_meV": 23}, "ground_state": {"method": "r²SCAN", "program": "dft", "energy_above_hull_meV_per_atom": 0, "magnetic_order": "none"}, "notes_on_the_results": {"notes": ["ε∞ is 3.75 and ε₀ is 9.12, and 1/ε∞ − 1/ε₀, as a mean over directions, is 0.156. The longitudinal polar modes that screen most lie between 12 and 75 meV. One mean stands for them only roughly.", "Electrons, at the zone-boundary point k = (1, 0, 0): the conductivity mass is 1.0, and α uses ⟨√m⟩² = 1.1. Summed over the polar modes, α is 4.34, and with a mean phonon of 23 meV the length √(ħ/2mω) is 12.0 Å. The polaron is bound by 106 meV, and its mass is 3.5. With the band's anisotropy, the coupling adds to the polaron's mass, to first order, as α = 5.03 would in a round band. By direction and band, the masses run from about 0.54 to 2.3 or more, so one mass stands for them only roughly.", "Holes, at the zone-boundary point k = (0.5, 0.5, 0): the conductivity mass is 1.8, and α uses ⟨√m⟩² = 2.6. Summed over the polar modes, α is 6.55, and with a mean phonon of 23 meV the length √(ħ/2mω) is 8.1 Å. The polaron is bound by 170 meV, and its mass is 140. With the band's anisotropy, the coupling adds to the polaron's mass, to first order, as α = 11.28 would in a round band. By direction and band, the masses run from about 0.61 to 35 or more, so one mass stands for them only roughly. The polaron's binding and mass are unsure, since so strongly coupled a carrier may well trap itself and hop, which a large polaron's model doesn't describe. The conductivity mass and the polaron's mass are unsure, since they depend on how the band is interpolated and averaged between the calculated directions. None of these numbers for the holes counts as a value, since in some directions their band turns back short of the energy at which its mass is fitted, so that the fitted masses jump from one direction to the next, and since in r²SCAN another valley at a point near k = (1, 0, 0.47), or a flat stretch of the band, lies within 0.05 eV of their edge, and the model leaves that out.", "Each band within 0.12 eV of an edge is calculated out to 0.4 Å⁻¹ from it, and interpolated smoothly between the calculated directions. The conductivity mass is from the carriers' mean squared speed in those bands, by Boltzmann's weights. Their kT is set to two fifths of the phonons' energy, so that a parabolic band's current would be carried at that energy.", "For the coupling and the range of masses, a band is taken as a parabola in each direction, which understates α and the polaron's mass where it flattens further out. Where it doesn't reach the phonons' energy, the parabola is fitted where it comes nearest to that, and is rough. In the coupling, a split-off band counts by its Boltzmann factor at 300 K, or is left out if it's over 0.04 eV away and flat in some direction. A polaron's mass is the conductivity mass times the factor that Feynman's whole solution gives for the ellipsoid that best fits its band."]}, "run_times": {"this_property": ["r²SCAN DFPT Γ-point phonons, permittivity and Born charges with their ground state (36 atoms, 16 k-points, further k-points of its own for the field's response): 2.5 min on 16 vCPUs (AMD EPYC).", "r²SCAN single point with band energies, 5 runs (36 atoms, 16 k-points): from 13 s (bands at 11 k-points) to 37 s (bands at 91 k-points) on 16 vCPUs (AMD EPYC), summing to 2.1 min.", "Together these used 73 vCPU-minutes."]}}